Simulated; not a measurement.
{"formula": "CsMgPuF6", "space_group": "Imma", "property": "orbital make-up of the electronic states", "method": {"name": "r²SCAN+U (U = 1 eV on Pu), with Löwdin's projections of the states", "program": "dft", "known_error": "We haven't tested it with a U on an f shell, and without a U another choice of orbitals often changes a share by 10 to 60% of itself, and typically moves a centre by 0.1 eV, or by 0.3 for an early metal's d and 0.7 for a metal's p."}, "notes": ["The DFT code projects the states on free atoms' orbitals, made orthogonal by Löwdin's method, and our own script averages over energy, so counts and shares are approximate.", "A shell's centre is the mean energy of the middle 80% of its filled states, over all its element's atoms, and its marks are the means around their 10% and 90% points. Its count includes its share of the bonds, so a formally empty shell has one too.", "What a shell has below the lowest energy that is counted, as in the 2s bands of N, O and F, is left out, so its count can be short.", "Energies are from the valence-band top, and states are counted down to −12 eV, or −17 for Cs 5p. A shell may have gaps between its marks, so its centre is a mean and needn't be a level. Weight in a distant band can pull a mark far out, and the centre too.", "The U lowers the filled states of the shell that it acts on and raises the empty ones, so these figures depend on its size.", "In reality the 5f states of Pu are much changed by spin–orbit coupling and by correlation, which are left out, so their figures are only a rough guide.", "The shares of the highest filled and the lowest empty state are means over any states that are degenerate with them. Those within 0.3 eV can differ, since a flatter band nearby can outweigh that state.", "The rest of the states lies in shells that aren't named, such as most elements' outer s, or in no orbital, as between the atoms. Most metals' empty p shells aren't projected on, so their neighbours' counts and shares take in part of that weight.", "The empty d shell of Cs isn't projected on, so the other atoms' shares take in part of that weight.", "The d shell of Pu is wide enough to take in part of the neighbours' states, so its weight in the filled states can be too high.", "These states are calculated without spin–orbit coupling, which would split Cs 5p.", "The remaining notes are on the crystal's structure and ground state.", "With spin–orbit coupling a gap in r²SCAN+U is usually too narrow, so it needn't be nearer the real one than the gap without.", "r²SCAN+U can choose the wrong magnetic order, or give one to a crystal that really has none."], "caution": "The crystal's structure or ground state is in some doubt; see the notes after the results.", "values": {"filled_shells": {"Cs 5p": {"electrons_per_atom": 5.9, "centre_eV": -7.69, "lower_mark_eV": -7.9, "upper_mark_eV": -6.1}, "Pu 6d": {"electrons_per_atom": 0.9, "centre_eV": -5.72, "lower_mark_eV": -7.2, "upper_mark_eV": -4.3}, "Pu 5f": {"electrons_per_atom": 5.2, "centre_eV": -0.43, "lower_mark_eV": -2.5, "upper_mark_eV": 0.0}, "F 2p": {"electrons_per_atom": 5.7, "centre_eV": -4.8, "lower_mark_eV": -6.3, "upper_mark_eV": -3.7}}, "shares_within_0.3_eV_of_the_valence_band_top_percent": {"Pu 5f": 96, "F 2p": 3, "the rest": 1}, "shares_within_0.3_eV_of_the_conduction_band_bottom_percent": {"Pu 5f": 93, "F 2p": 4, "Pu 6d": 1, "the rest": 2}, "shares_of_the_highest_filled_state_percent": {"Pu 5f": 99, "F 2p": 1}, "shares_of_the_lowest_empty_state_percent": {"Pu 5f": 93, "F 2p": 3, "Pu 6d": 1, "the rest": 2}, "other_spins_edge_below_the_valence_band_top_eV": 3.45, "other_spins_edge_above_the_conduction_band_bottom_eV": 1.52, "top_and_bottom_have_opposite_spins": false}, "structure": {"cell": {"a": 7.446, "b": 7.975, "c": 10.243}, "sites": [["Cs", "4e", 0, 0.25, 0.5895], ["Mg", "4c", 0.25, 0.25, 0.25], ["Pu", "4a", 0, 0, 0], ["F", "4e", 0, 0.25, 0.1852], ["F", "4e", 0, 0.25, 0.8871], ["F", "16j", 0.236, 0.0705, 0.3841]], "relaxed_in": "r²SCAN+U (U = 1 eV on Pu)", "starting_structure": "a calculated one from the Alexandria database"}, "ground_state": {"method": "r²SCAN+U", "program": "dft", "energy_above_hull_meV_per_atom": 50, "magnetic_order": "ferromagnetic", "kind_of_order_is_decided_in_this_method": false}, "notes_on_the_results": {"notes": ["The highest energy at which Cs 5p holds most of the states is −7.40 eV, and the next band begins 0.55 eV above that.", "The remaining notes are on the crystal's structure and ground state.", "The ground state's moments on plutonium are the spins alone, without the orbital moments that spin–orbit coupling brings. The real moments on plutonium, and their order, may be quite different, or they may vanish.", "The magnetic order is undecided, since the lowest states are too close to rank with confidence.", "The electrons with a U may settle in several states, and this is the lowest that a search found in this cell."]}, "run_times": {"this_property": ["r²SCAN+U single point with density of states (18 atoms, 4×4×4 k-mesh, 9×9×9 k-mesh for the density of states, spin-polarised): 80 s on 16 vCPUs (Intel Xeon)."]}}